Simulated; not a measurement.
{"formula": "Nb6MoRu3", "space_group": "P2_1/m", "property": "Bader charges", "method": {"name": "r²SCAN, with Bader's analysis of the density", "program": "our DFT code", "known_error": "In our tests on over 100 crystals, our DFT code's and VASP's mean charges of an element differed by 0.01 e in the median, and by about 0.3 e at most, in perchlorates, where our DFT code's match a calculation with all the electrons."}, "notes": ["Sites are numbered by element in the order of the structure's list, and are given only where an element's atoms differ by 0.05 e or more.", "A Bader charge is not an oxidation state: in a salt it's usually smaller, and in an alloy it also counts how the atoms share the space.", "Our own script averages the atoms' charges, and gives any maximum of the density on a bond between two like atoms of a non-metal or metalloid to those atoms.", "Electrons between the atoms, as in an electride, count as an atom's unless the density has a maximum there."], "structure": {"cell": {"a": 7.827, "b": 4.508, "c": 9.612, "beta": 105.78}, "sites": [["Nb", "2e", 0.0496, 0.25, 0.3995], ["Nb", "2e", 0.2532, 0.25, 0.0003], ["Nb", "2e", 0.3476, 0.25, 0.3039], ["Nb", "2e", 0.4489, 0.25, 0.6012], ["Nb", "2e", 0.6488, 0.25, 0.1989], ["Nb", "2e", 0.8496, 0.25, 0.8011], ["Mo", "2e", 0.5489, 0.25, 0.8985], ["Ru", "2e", 0.145, 0.25, 0.6991], ["Ru", "2e", 0.7578, 0.25, 0.4969], ["Ru", "2e", 0.9492, 0.25, 0.101]], "relaxed_in": "r²SCAN", "starting_structure": "a calculated one from the Alexandria database"}, "values": {"mean_charges_e": {"Nb": 0.72, "Mo": -0.63, "Ru": -1.24}, "charges_of_unlike_sites_e": {"Nb1": 1.05, "Nb2": 0.82, "Nb3": 0.1, "Nb4": 0.71, "Nb5": 0.82, "Nb6": 0.84, "Ru1": -1.17, "Ru2": -1.3, "Ru3": -1.24}, "mean_basin_volumes_Å3": {"Nb": 14.6, "Mo": 17.9, "Ru": 19.2}}, "ground_state": {"method": "r²SCAN", "program": "our DFT code", "energy_above_hull_meV_per_atom": 12, "magnetic_order": "none"}, "run_times": {"this_property": ["Our DFT code, r²SCAN single point with Bader charges (20 atoms, 270 k-points): 59 s on 16 vCPUs (Intel Xeon)."]}}